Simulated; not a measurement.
{"formula": "GdB6", "space_group": "Pm-3m", "property": "the elastic constants, and the bulk, shear and Young's moduli", "method": {"name": "small strains, starting from the crystal as relaxed in LDA", "program": "our DFT code", "run_in": "LDA", "as_run": ["Our DFT code strained the relaxed crystal, in LDA."], "in_general": "The cell is strained slightly along each independent direction, its atoms are relaxed, and the elastic constants are read from the stresses, in the ground state's own method and magnetic order. The moduli are Hill's means for a dense polycrystal at 0 K. They say how a perfect crystal gives at first, and nothing of when it yields or breaks. Our DFT code, VASP or ABINIT gives the forces and stresses, and our own scripts fit the constants to them. Outside our DFT code they also relax the atoms, and they correct VASP's stress for its cutoff."}, "notes": ["Our DFT code strained the relaxed crystal, in LDA."], "caution": "Some of these results are doubtful; see the notes after them.", "values": {"bulk_modulus_in_GPa": 183, "shear_modulus_in_GPa": 103, "Young's_modulus_in_GPa": 260}, "structure": {"cell": {"a": 4.052}, "sites": [["Gd", "1a", 0, 0, 0], ["B", "6f", 0.1993, 0.5, 0.5]], "relaxed_in": "LDA", "starting_structure": "a measured one from the Crystallography Open Database"}, "notes_on_the_results": {"notes": ["Elastic constants in GPa (atoms relaxed under strains of about 2%, averaged over magnetic domains): C₁₁ = 501, C₁₂ = 23.9, C₄₄ = 54.0.", "A polycrystal, by Hill's mean: bulk modulus 183 GPa, shear modulus 103 GPa, Young's modulus 260 GPa, Poisson's ratio 0.26. The crystal is so anisotropic that the mean is only a rough guide, since Reuss's and Voigt's bounds put the shear modulus between 78.2 and 128 GPa."]}, "run_times": {"this_calculation": ["Our DFT code, LDA relaxation in a fixed cell for the elastic constants, 5 runs (14 atoms, 2,448 k-points, spin-polarised): from 38 s (3 steps) to 4.2 min (5 steps) on 16 vCPUs, summing to 15 min."]}}